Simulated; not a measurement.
{"formula": "C5H7FO4", "space_group": "P2_1/c", "property": "effective masses", "method": {"name": "r²SCAN+rVV10 without spin–orbit coupling or phonons, as the bare bands' conductivity masses, averaged over each edge's carriers at 300 K", "program": "The DFT code and BoltzTraP2 26.3.1"}, "notes": ["A carrier's mass is the harmonic mean over directions.", "The distance to the next band is the least at one k-point, among the states within 0.1 eV of the edge.", "A density-of-states mass gives the effective density of states at 300 K, and can lie under the conductivity mass where a band isn't parabolic.", "Values are capped at 50 mₑ. A heavier mass is only rough, and the interpolation's noise can make it far too light.", "Coordinates of k are in the reciprocal axes of the conventional cell.", "The remaining notes are on the crystal's structure and ground state.", "In a crystal of molecules, the gap in r²SCAN+rVV10 was typically 35 to 45% narrower than by G₀W₀ in our tests."], "structure": {"cell": {"a": 6.057, "b": 10.38, "c": 9.189, "beta": 93.1}, "sites": [["C", "4e", 0.0136, 0.1208, 0.2381], ["C", "4e", 0.0679, 0.5007, 0.1849], ["C", "4e", 0.0777, 0.6373, 0.419], ["C", "4e", 0.3787, 0.1049, 0.6023], ["C", "4e", 0.4034, 0.6581, 0.5676], ["H", "4e", 0.0316, 0.7062, 0.1999], ["H", "4e", 0.3132, 0.1115, 0.4901], ["H", "4e", 0.3392, 0.1922, 0.661], ["H", "4e", 0.3427, 0.583, 0.6376], ["H", "4e", 0.3721, 0.7529, 0.6133], ["H", "4e", 0.4217, 0.1457, 0.9494], ["H", "4e", 0.4443, 0.5879, 0.8922], ["O", "4e", 0.0384, 0.1413, 0.9781], ["O", "4e", 0.0542, 0.5841, 0.8602], ["O", "4e", 0.2836, 0.5056, 0.1718], ["O", "4e", 0.2947, 0.648, 0.4239], ["F", "4e", 0.2406, 0.1143, 0.2381]], "relaxed_in": "r²SCAN+rVV10", "starting_structure": "a measured one from the Crystallography Open Database"}, "values": {"electron_mass_mₑ": 8.8, "electron_masses_by_direction_mₑ": {"normal to the ab plane": 4.3, "along b": 14, "along a": 30}, "electron_density_of_states_mass_mₑ": 11, "effective_density_of_conduction_states_at_300_K_per_cm3": 8.7e+20, "conduction_bottom_at": "Γ", "distance_to_the_next_conduction_band_eV": 0.0, "hole_mass_mₑ": 22, "hole_masses_by_direction_mₑ": {"along b": 15, "at 4° from a": 18, "at 4° from the normal to the ab plane": "over 50"}, "hole_density_of_states_mass_mₑ": 18, "effective_density_of_valence_states_at_300_K_per_cm3": 2e+21, "valence_top_at": "zone-boundary point k = (0.5, 0, 0)", "distance_to_the_next_valence_band_eV": 0.0}, "ground_state": {"method": "r²SCAN+rVV10", "program": "dft", "energy_above_hull_meV_per_atom": 251, "magnetic_order": "none"}, "notes_on_the_results": {"notes": ["Holes, whose edge lies at the zone-boundary point k = (0.5, 0, 0): 14.7 mₑ along b, 18.4 at 4° from a and 88 at 4° from the normal to the ab plane, with a harmonic mean of 22.4. Their density-of-states mass, with all bands and valleys, is 18.4 mₑ. At the edge's own wavevector, the next band lies 0.01 eV lower. Among the states within 0.1 eV of the edge, that vertical distance falls to zero.", "The remaining notes are on the crystal's structure and ground state.", "Its volume ends 6% smaller than in the measured structure from which it began. The calculation leaves out thermal and zero-point expansion."], "on_the_method": {"known_error": "We have no test on crystals of molecules or on bands as narrow as its electrons' and holes', whose masses depend strongly on the functional, and whose real carriers often hop as small polarons."}}, "run_times": {"this_property": ["r²SCAN+rVV10 single point with band energies, 5 runs (68 atoms, 20 k-points): from 7 s (bands at 1 k-point) to 98 s (bands at 320 k-points) on 16 vCPUs, summing to 4.1 min.", "BoltzTraP2, band interpolation and Boltzmann transport (68 atoms, 11 bands, 240 irreducible k-points): 3 s on 4 vCPUs (AMD EPYC).", "Together these used 66 vCPU-minutes."]}}